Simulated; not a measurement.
{"series": "H that leaves one passivated site, to end in a back bond (at H111, a dangling bond on Si, backed by one Ge, one O and one Si) in a stack of SiO₂ on strained Si₀.₅Ge₀.₅(001), by the charge", "what_changes": "the charge", "about": "These values are gathered from the members' own records, and the series may have further members that aren't given here. A pair of members is compared in the methods that have both. The methods disagree on it if two put it in opposite orders, each by more than any stated margin, and it's otherwise too close to tell if one is within that margin. Signs are counted likewise. A percentage is null where the mean size is within the margin. Agreement between methods doesn't show that they're right.", "quantities": [{"quantity": "the barrier from the start, in eV", "methods_and_checks": [{"for": ["−1"], "about": "Plane-wave PAW DFT, with waves that fade out about a cutoff of 510 eV and end at 561, the one k-point (¼, ¼, ¼) and 0.01 eV of Gaussian smearing. A learned potential proposed each route, and r²SCAN and HSE06 each relaxed its ends and its elastic band, unless a member's note says otherwise. The other hybrids are single points on HSE06's path, and the other functionals on r²SCAN's. Each member has its own lowest route, so the partner atoms can differ, as well as what the series changes. A route has a start and an end. Each is this route's own local minimum, with the reactants or the products side by side, and their lowest form can lie well under it. Against 10 measured activation energies of H₂'s reaction with dangling bonds and of the H's loss, with zero-point terms, HSE06 was 0.35 eV off on average (16% of their size). That missed our marks, but beat predicting no change between like cases. The others' mean misses were: HISS 0.36 eV (17%), r²SCAN 0.39 eV (18%). At the Si and Ge of a channel, its barriers counted from H₂ in the gas were on average 0.33 eV too low (21%), and its energies to free an H atom 0.48 eV too high (18%). Some of the measured barriers count from H₂ dissolved in the oxide, which could move that first error by 0.1 eV (6%) either way. Those are all in Si, SiGe, SiC or SiO₂, and no other material's, passivant's or step's energy was checked. For SiO₂ on strained Si₀.₅Ge₀.₅(001), the HSE06 barrier for electrons from Si₀.₅Ge₀.₅ into amorphous SiO₂, as a mean over its interfaces, is 0.70 eV (23%) under one laboratory's measurement. On SiO₂ on strained Si₀.₅Ge₀.₅(001): The disorder of so small a cell leaves a built-in field of about 0.5 V/nm in the film, in HSE06, which shifts its levels with depth."}, {"for": ["no added charge"], "about": "Plane-wave PAW DFT, with waves that fade out about a cutoff of 510 eV and end at 561, the one k-point (¼, ¼, ¼) and 0.01 eV of Gaussian smearing. A learned potential proposed each route, and r²SCAN and HSE06 each relaxed its ends and its elastic band, unless a member's note says otherwise. The other hybrids are single points on HSE06's path, and the other functionals on r²SCAN's. Each member has its own lowest route, so the partner atoms can differ, as well as what the series changes. A route has a start and an end. Each is this route's own local minimum, with the reactants or the products side by side, and their lowest form can lie well under it. Against 10 measured activation energies of H₂'s reaction with dangling bonds and of the H's loss, with zero-point terms, HSE06 was 0.35 eV off on average (16% of their size). That missed our marks, but beat predicting no change between like cases. The others' mean misses were: HISS 0.36 eV (17%), r²SCAN 0.39 eV (18%). At the Si and Ge of a channel, its barriers counted from H₂ in the gas were on average 0.33 eV too low (21%), and its energies to free an H atom 0.48 eV too high (18%). Some of the measured barriers count from H₂ dissolved in the oxide, which could move that first error by 0.1 eV (6%) either way. Those are all in Si, SiGe, SiC or SiO₂, and no other material's, passivant's or step's energy was checked. On SiO₂ on strained Si₀.₅Ge₀.₅(001): The disorder of so small a cell leaves a built-in field of about 0.5 V/nm in the film, in HSE06, which shifts its levels with depth."}], "members": [{"member": "−1", "note": "It breaks Si1–Si10. It forms Si10–H209. The hybrids' values are single points on r²SCAN's path. In HSE06, HISS and r²SCAN throughout the step a carrier stays in the stack's own bands, or on atoms further from the site, so the reacting atoms have another charge than the cell's, and the energies have no correction.", "HSE06": 1.92, "HISS": 2.16, "r²SCAN": 1.83}, {"member": "no added charge", "note": "It breaks Si1–Si10. It forms Si10–H209.", "HSE06": 1.92, "HISS": 2.16, "r²SCAN": 1.83, "RPBE": 1.7}], "agreement": {"margin": 0.05, "all methods": {"on_each_member's_sign": {"agree": 2, "disagree": 0}, "on_each_pair's_order": {"agree": 0, "disagree": 0, "too_close_to_tell": 1}}, "HISS against HSE06": {"on_each_member's_sign": {"agree": 2, "disagree": 0}, "on_each_pair's_order": {"agree": 0, "disagree": 0, "too_close_to_tell": 1}, "mean_difference": 0.24, "mean_absolute_difference_as_percent_of_the_mean_size": 12.5, "mean_absolute_difference_in_changes_between_members_as_percent_of_their_mean_size": null}, "r²SCAN against HSE06": {"on_each_member's_sign": {"agree": 2, "disagree": 0}, "on_each_pair's_order": {"agree": 0, "disagree": 0, "too_close_to_tell": 1}, "mean_difference": -0.09, "mean_absolute_difference_as_percent_of_the_mean_size": 4.7, "mean_absolute_difference_in_changes_between_members_as_percent_of_their_mean_size": null}}}, {"quantity": "the reverse barrier, in eV", "methods_and_checks": [{"for": ["−1"], "about": "Plane-wave PAW DFT, with waves that fade out about a cutoff of 510 eV and end at 561, the one k-point (¼, ¼, ¼) and 0.01 eV of Gaussian smearing. A learned potential proposed each route, and r²SCAN and HSE06 each relaxed its ends and its elastic band, unless a member's note says otherwise. The other hybrids are single points on HSE06's path, and the other functionals on r²SCAN's. Each member has its own lowest route, so the partner atoms can differ, as well as what the series changes. A route has a start and an end. Each is this route's own local minimum, with the reactants or the products side by side, and their lowest form can lie well under it. Against 10 measured activation energies of H₂'s reaction with dangling bonds and of the H's loss, with zero-point terms, HSE06 was 0.35 eV off on average (16% of their size). That missed our marks, but beat predicting no change between like cases. The others' mean misses were: HISS 0.36 eV (17%), r²SCAN 0.39 eV (18%). At the Si and Ge of a channel, its barriers counted from H₂ in the gas were on average 0.33 eV too low (21%), and its energies to free an H atom 0.48 eV too high (18%). Some of the measured barriers count from H₂ dissolved in the oxide, which could move that first error by 0.1 eV (6%) either way. Those are all in Si, SiGe, SiC or SiO₂, and no other material's, passivant's or step's energy was checked. For SiO₂ on strained Si₀.₅Ge₀.₅(001), the HSE06 barrier for electrons from Si₀.₅Ge₀.₅ into amorphous SiO₂, as a mean over its interfaces, is 0.70 eV (23%) under one laboratory's measurement. On SiO₂ on strained Si₀.₅Ge₀.₅(001): The disorder of so small a cell leaves a built-in field of about 0.5 V/nm in the film, in HSE06, which shifts its levels with depth."}, {"for": ["no added charge"], "about": "Plane-wave PAW DFT, with waves that fade out about a cutoff of 510 eV and end at 561, the one k-point (¼, ¼, ¼) and 0.01 eV of Gaussian smearing. A learned potential proposed each route, and r²SCAN and HSE06 each relaxed its ends and its elastic band, unless a member's note says otherwise. The other hybrids are single points on HSE06's path, and the other functionals on r²SCAN's. Each member has its own lowest route, so the partner atoms can differ, as well as what the series changes. A route has a start and an end. Each is this route's own local minimum, with the reactants or the products side by side, and their lowest form can lie well under it. Against 10 measured activation energies of H₂'s reaction with dangling bonds and of the H's loss, with zero-point terms, HSE06 was 0.35 eV off on average (16% of their size). That missed our marks, but beat predicting no change between like cases. The others' mean misses were: HISS 0.36 eV (17%), r²SCAN 0.39 eV (18%). At the Si and Ge of a channel, its barriers counted from H₂ in the gas were on average 0.33 eV too low (21%), and its energies to free an H atom 0.48 eV too high (18%). Some of the measured barriers count from H₂ dissolved in the oxide, which could move that first error by 0.1 eV (6%) either way. Those are all in Si, SiGe, SiC or SiO₂, and no other material's, passivant's or step's energy was checked. On SiO₂ on strained Si₀.₅Ge₀.₅(001): The disorder of so small a cell leaves a built-in field of about 0.5 V/nm in the film, in HSE06, which shifts its levels with depth."}], "members": [{"member": "−1", "note": "It breaks Si1–Si10. It forms Si10–H209. The hybrids' values are single points on r²SCAN's path. In HSE06, HISS and r²SCAN throughout the step a carrier stays in the stack's own bands, or on atoms further from the site, so the reacting atoms have another charge than the cell's, and the energies have no correction.", "HSE06": 0.07, "HISS": 0.12, "r²SCAN": 0.07}, {"member": "no added charge", "note": "It breaks Si1–Si10. It forms Si10–H209.", "HSE06": 0.06, "HISS": 0.11, "r²SCAN": 0.04, "RPBE": 0.02}], "agreement": {"margin": 0.05, "all methods": {"on_each_member's_sign": {"agree": 1, "disagree": 0, "too_close_to_tell": 1}, "on_each_pair's_order": {"agree": 0, "disagree": 0, "too_close_to_tell": 1}}, "HISS against HSE06": {"on_each_member's_sign": {"agree": 2, "disagree": 0}, "on_each_pair's_order": {"agree": 0, "disagree": 0, "too_close_to_tell": 1}, "mean_difference": 0.05, "mean_absolute_difference_as_percent_of_the_mean_size": 76.9, "mean_absolute_difference_in_changes_between_members_as_percent_of_their_mean_size": null}, "r²SCAN against HSE06": {"on_each_member's_sign": {"agree": 1, "disagree": 0, "too_close_to_tell": 1}, "on_each_pair's_order": {"agree": 0, "disagree": 0, "too_close_to_tell": 1}, "mean_difference": -0.01, "mean_absolute_difference_as_percent_of_the_mean_size": 15.4, "mean_absolute_difference_in_changes_between_members_as_percent_of_their_mean_size": null}}}, {"quantity": "the reaction energy, in eV", "methods_and_checks": [{"for": ["−1"], "about": "Plane-wave PAW DFT, with waves that fade out about a cutoff of 510 eV and end at 561, the one k-point (¼, ¼, ¼) and 0.01 eV of Gaussian smearing. A learned potential proposed each route, and r²SCAN and HSE06 each relaxed its ends and its elastic band, unless a member's note says otherwise. The other hybrids are single points on HSE06's path, and the other functionals on r²SCAN's. Each member has its own lowest route, so the partner atoms can differ, as well as what the series changes. A route has a start and an end. Each is this route's own local minimum, with the reactants or the products side by side, and their lowest form can lie well under it. Against 10 measured activation energies of H₂'s reaction with dangling bonds and of the H's loss, with zero-point terms, HSE06 was 0.35 eV off on average (16% of their size). That missed our marks, but beat predicting no change between like cases. The others' mean misses were: HISS 0.36 eV (17%), r²SCAN 0.39 eV (18%). At the Si and Ge of a channel, its barriers counted from H₂ in the gas were on average 0.33 eV too low (21%), and its energies to free an H atom 0.48 eV too high (18%). Some of the measured barriers count from H₂ dissolved in the oxide, which could move that first error by 0.1 eV (6%) either way. Those are all in Si, SiGe, SiC or SiO₂, and no other material's, passivant's or step's energy was checked. For SiO₂ on strained Si₀.₅Ge₀.₅(001), the HSE06 barrier for electrons from Si₀.₅Ge₀.₅ into amorphous SiO₂, as a mean over its interfaces, is 0.70 eV (23%) under one laboratory's measurement. On SiO₂ on strained Si₀.₅Ge₀.₅(001): The disorder of so small a cell leaves a built-in field of about 0.5 V/nm in the film, in HSE06, which shifts its levels with depth."}, {"for": ["no added charge"], "about": "Plane-wave PAW DFT, with waves that fade out about a cutoff of 510 eV and end at 561, the one k-point (¼, ¼, ¼) and 0.01 eV of Gaussian smearing. A learned potential proposed each route, and r²SCAN and HSE06 each relaxed its ends and its elastic band, unless a member's note says otherwise. The other hybrids are single points on HSE06's path, and the other functionals on r²SCAN's. Each member has its own lowest route, so the partner atoms can differ, as well as what the series changes. A route has a start and an end. Each is this route's own local minimum, with the reactants or the products side by side, and their lowest form can lie well under it. Against 10 measured activation energies of H₂'s reaction with dangling bonds and of the H's loss, with zero-point terms, HSE06 was 0.35 eV off on average (16% of their size). That missed our marks, but beat predicting no change between like cases. The others' mean misses were: HISS 0.36 eV (17%), r²SCAN 0.39 eV (18%). At the Si and Ge of a channel, its barriers counted from H₂ in the gas were on average 0.33 eV too low (21%), and its energies to free an H atom 0.48 eV too high (18%). Some of the measured barriers count from H₂ dissolved in the oxide, which could move that first error by 0.1 eV (6%) either way. Those are all in Si, SiGe, SiC or SiO₂, and no other material's, passivant's or step's energy was checked. On SiO₂ on strained Si₀.₅Ge₀.₅(001): The disorder of so small a cell leaves a built-in field of about 0.5 V/nm in the film, in HSE06, which shifts its levels with depth."}], "members": [{"member": "−1", "note": "It breaks Si1–Si10. It forms Si10–H209. The hybrids' values are single points on r²SCAN's path. In HSE06, HISS and r²SCAN throughout the step a carrier stays in the stack's own bands, or on atoms further from the site, so the reacting atoms have another charge than the cell's, and the energies have no correction.", "HSE06": 1.85, "HISS": 2.04, "r²SCAN": 1.76}, {"member": "no added charge", "note": "It breaks Si1–Si10. It forms Si10–H209.", "HSE06": 1.86, "HISS": 2.06, "r²SCAN": 1.79, "RPBE": 1.67}], "agreement": {"margin": 0.05, "all methods": {"on_each_member's_sign": {"agree": 2, "disagree": 0}, "on_each_pair's_order": {"agree": 0, "disagree": 0, "too_close_to_tell": 1}}, "HISS against HSE06": {"on_each_member's_sign": {"agree": 2, "disagree": 0}, "on_each_pair's_order": {"agree": 0, "disagree": 0, "too_close_to_tell": 1}, "mean_difference": 0.195, "mean_absolute_difference_as_percent_of_the_mean_size": 10.5, "mean_absolute_difference_in_changes_between_members_as_percent_of_their_mean_size": null}, "r²SCAN against HSE06": {"on_each_member's_sign": {"agree": 2, "disagree": 0}, "on_each_pair's_order": {"agree": 0, "disagree": 0, "too_close_to_tell": 1}, "mean_difference": -0.08, "mean_absolute_difference_as_percent_of_the_mean_size": 4.3, "mean_absolute_difference_in_changes_between_members_as_percent_of_their_mean_size": null}}}]}